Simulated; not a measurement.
{"formula": "Sr7Br2Cl12", "space_group": "P-6", "property": "electric field gradients and quadrupole couplings", "method": {"name": "r²SCAN+rVV10", "program": "dft", "known_error": "In our tests on 74 crystals, 83 quadrupole couplings of various elements lay typically 10% from the measured ones, and within 25% four times in five, though small ones can be far off."}, "notes": ["The gradients are for atoms at rest. Vzz is the tensor's principal value of largest size. A coupling is the size of eQVzz/h, for the isotope's tabulated quadrupole moment Q (Stone, IAEA, INDC(NDS)-0833, 2021). A site's number counts its element's sites in the structure's order.", "The remaining notes are on the crystal's structure and ground state.", "The gap of a halide in r²SCAN+rVV10 is typically 25 to 35% too narrow, by our tests."], "caution": "Some of these results are doubtful; see the notes after them.", "values": {"sites": {"Sr1": {"Vzz_1e21_V_per_m2": 4.45, "asymmetry": 0.0, "isotope": "87Sr", "quadrupole_coupling_size_MHz": 32.9, "highest_NQR_line_MHz": 5.48}, "Sr2": {"Vzz_1e21_V_per_m2": -4.48, "asymmetry": 0.36, "isotope": "87Sr", "quadrupole_coupling_size_MHz": 33.0, "highest_NQR_line_MHz": 5.44}, "Sr3": {"Vzz_1e21_V_per_m2": -3.85, "asymmetry": 0.89, "isotope": "87Sr", "quadrupole_coupling_size_MHz": 28.4, "highest_NQR_line_MHz": 4.42}, "Br1": {"Vzz_1e21_V_per_m2": 3.72, "asymmetry": 0.0, "isotope": "79Br", "quadrupole_coupling_size_MHz": 27.8, "highest_NQR_line_MHz": 13.9}, "Br2": {"Vzz_1e21_V_per_m2": 2.31, "asymmetry": 0.0, "isotope": "79Br", "quadrupole_coupling_size_MHz": 17.2, "highest_NQR_line_MHz": 8.61}, "Cl1": {"Vzz_1e21_V_per_m2": 2.43, "asymmetry": 0.0, "Vzz_axis": "at right angles to c", "isotope": "35Cl", "quadrupole_coupling_size_MHz": 4.81, "highest_NQR_line_MHz": 2.4}, "Cl2": {"Vzz_1e21_V_per_m2": 1.8, "asymmetry": 0.04, "Vzz_axis": "at right angles to c", "isotope": "35Cl", "quadrupole_coupling_size_MHz": 3.55, "highest_NQR_line_MHz": 1.77}, "Cl3": {"Vzz_1e21_V_per_m2": 3.04, "asymmetry": 0.09, "Vzz_axis": "at right angles to c", "isotope": "35Cl", "quadrupole_coupling_size_MHz": 6.01, "highest_NQR_line_MHz": 3.01}, "Cl4": {"Vzz_1e21_V_per_m2": -3.29, "asymmetry": 0.46, "Vzz_axis": "at right angles to c (towards a neighbouring Sr)", "isotope": "35Cl", "quadrupole_coupling_size_MHz": 6.51, "highest_NQR_line_MHz": 3.37}}}, "structure": {"cell": {"a": 11.908, "c": 4.515}, "sites": [["Sr", "1a", 0, 0, 0], ["Sr", "3j", 0.4156, 0.1193, 0], ["Sr", "3k", 0.1228, 0.712, 0.5], ["Br", "1c", "1/3", "2/3", 0], ["Br", "1f", "2/3", "1/3", 0.5], ["Cl", "3j", 0.118, 0.2782, 0], ["Cl", "3j", 0.4341, 0.3698, 0], ["Cl", "3k", 0.0519, 0.4409, 0.5], ["Cl", "3k", 0.2204, 0.1249, 0.5]], "relaxed_in": "r²SCAN+rVV10", "starting_structure": "a calculated one from the Alexandria database"}, "ground_state": {"method": "r²SCAN+rVV10", "program": "dft", "energy_above_hull_meV_per_atom": 30, "magnetic_order": "none"}, "notes_on_the_results": {"notes": ["By Löwdin's projections, Cl1's p orbital along the axis of Vzz holds 1.80 electrons, and the two across it 1.83 each on average; Cl3's p orbital along the axis of Vzz holds 1.81 electrons, and the two across it 1.83 each on average; Cl4's p orbital along the axis of Vzz holds 1.86 electrons, and the two across it 1.83 each on average. These counts move charge from anions to cations, so they compare only between sites with like neighbours, and to about 0.03 electron. In our tests an imbalance of under 0.2 electron followed the gradient poorly.", "Where the asymmetry is near 1, Vzz's sign and axis say little."]}, "run_times": {"this_property": ["r²SCAN+rVV10 single point with electric field gradients (21 atoms, 128 k-points): 19 s on 16 vCPUs (Intel Xeon).", "r²SCAN+rVV10 single point (21 atoms, 128 k-points): 28 s on 16 vCPUs (Intel Xeon).", "Together these used 13 vCPU-minutes."]}}